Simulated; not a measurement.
{"formula": "Sc2Co3Ru", "space_group": "P6_3/mmc", "property": "electric field gradients and quadrupole couplings", "method": {"name": "r²SCAN", "program": "dft", "known_error": "In our tests on 74 crystals, none a known magnet or with a U, 83 quadrupole couplings lay typically 10% from the measured ones, but small ones can be far off, and in four salts with nearly degenerate d orbitals Fe's Mössbauer splittings were mostly 1.6 to 3 times too large."}, "notes": ["The gradients are for atoms at rest. Vzz is the tensor's principal value of largest size. A coupling is the size of eQVzz/h, for the isotope's tabulated quadrupole moment Q (Stone, IAEA, INDC(NDS)-0833, 2021).", "The gradients are those of the magnetic state, whose order, uneven filling of the orbitals or slight distortion can give a site a gradient or an asymmetry that the structure's symmetry forbids. Where it makes a site's atoms differ, the largest is given. An NQR line leaves out the hyperfine field of that order, which would split it.", "The remaining notes are on the crystal's structure and ground state.", "r²SCAN puts the magnetic metals Cr, Fe and Co too low in energy beside many of their compounds, so one that has been made can seem unstable, most of all where that element is among its competing phases.", "r²SCAN can give a metal moments that are too large, or that the real one lacks, and can choose the wrong order."], "caution": "Some of these results are doubtful; see the notes after them.", "values": {"sites": {"Sc": {"Vzz_1e21_V_per_m2": 0.63, "asymmetry": 0.0, "Vzz_axis": "along c (towards a neighbouring Sc)", "isotope": "45Sc", "quadrupole_coupling_size_MHz": 3.35, "highest_NQR_line_MHz": 0.719}, "Co": {"Vzz_1e21_V_per_m2": 2.18, "asymmetry": 0.68, "isotope": "59Co", "quadrupole_coupling_size_MHz": 22.2, "highest_NQR_line_MHz": 4.52}, "Ru": {"Vzz_1e21_V_per_m2": -6.42, "asymmetry": 0.0, "isotope": "101Ru", "quadrupole_coupling_size_MHz": 71.4, "highest_NQR_line_MHz": 21.4}}}, "structure": {"cell": {"a": 4.848, "c": 8.453}, "sites": [["Sc", "4f", "1/3", "2/3", 0.0654], ["Co", "6h", 0.8298, 0.6596, 0.25], ["Ru", "2a", 0, 0, 0]], "relaxed_in": "r²SCAN", "starting_structure": "a calculated one from the Open Quantum Materials Database"}, "ground_state": {"method": "r²SCAN", "program": "dft", "energy_above_hull_meV_per_atom": 6, "magnetic_order": "ferromagnetic"}, "notes_on_the_results": {"notes": ["At Co and Ru, a coarser mesh of k-points may change the gradient by up to a quarter, or by 0.04 × 10²¹ V/m² where it is small."]}, "run_times": {"this_property": ["r²SCAN single point with electric field gradients, 2 runs (12 atoms, spin-polarised): 27 s (600 k-points) and 38 s (1,352 k-points) on 16 vCPUs (AMD EPYC)."]}}